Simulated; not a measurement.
{"formula": "Ta3SeI4Br3", "space_group": "P3m1", "property": "orbital make-up of the electronic states", "method": {"name": "r²SCAN+rVV10, with Löwdin's projections of the states", "program": "our DFT code", "known_error": "In our tests on 61 crystals, our DFT code and VASP agreed within 0.05 eV on a centre and 1 point on a share nine times in ten, but another choice of orbitals often changes a share by 10 to 60% of itself, and typically moves a centre by 0.1 eV, or by 0.3 for an early metal's d and 0.7 for a metal's p."}, "notes": ["Our DFT code projects the states on free atoms' orbitals, made orthogonal by Löwdin's method, and our own script averages over energy, so counts and shares are approximate.", "A shell's centre is the mean energy of the middle 80% of its filled states, over all its element's atoms, and its marks are the means around their 10% and 90% points. Its count includes its share of the bonds, so a formally empty shell has one too.", "Energies are from the valence-band top, and states are counted down to −17 eV. A shell may have gaps between its marks, so its centre is a mean and needn't be a level. Weight in a distant band can pull a mark far out, and the centre too.", "The shares of the highest filled and the lowest empty state are means over any states that are degenerate with them. Those within 0.3 eV can differ, since a flatter band nearby can outweigh that state.", "The rest of the states lies in shells that aren't named, such as most elements' outer s, or in no orbital, as between the atoms. Most metals' empty p shells aren't projected on, so their neighbours' counts and shares take in part of that weight.", "These states are calculated without spin–orbit coupling, which would split Br 4p, I 5p, Se 4p and Ta 5d."], "caution": "The crystal's structure or ground state is in some doubt; see the notes after the results.", "structure": {"cell": {"a": 7.434, "c": 6.634}, "sites": [["Ta", "3d", 0.1293, 0.8707, 0], ["Se", "1a", 0, 0, 0.2865], ["I", "1b", "1/3", "2/3", 0.7729], ["I", "3d", 0.5026, 0.4974, 0.2337], ["Br", "3d", 0.8353, 0.1647, 0.7469]], "relaxed_in": "r²SCAN+rVV10", "starting_structure": "a calculated one, made by putting other elements into a structure from the Materials Project or the Crystallography Open Database and relaxing it with the learned potential PET-OMat"}, "values": {"filled_shells": {"Ta 5d": {"electrons_per_atom": 3.9, "centre_eV": -2.45, "lower_mark_eV": null, "upper_mark_eV": -0.1}, "Se 4p": {"electrons_per_atom": 4.3, "centre_eV": -3.11, "lower_mark_eV": -5.0, "upper_mark_eV": -1.3}, "I 5p": {"electrons_per_atom": 5.2, "centre_eV": -2.86, "lower_mark_eV": -4.9, "upper_mark_eV": -1.1}, "Br 4p": {"electrons_per_atom": 5.2, "centre_eV": -4.4, "lower_mark_eV": -5.8, "upper_mark_eV": -2.6}}, "shares_within_0.3_eV_of_the_valence_band_top_percent": {"Ta 5d": 79, "I 5p": 11, "Se 4p": 5, "Br 4p": 3, "the rest": 3}, "shares_within_0.3_eV_of_the_conduction_band_bottom_percent": {"Ta 5d": 70, "Br 4p": 17, "I 5p": 7, "Se 4p": 1, "the rest": 4}, "shares_of_the_highest_filled_state_percent": {"Ta 5d": 78, "I 5p": 12, "Se 4p": 4, "Br 4p": 2, "the rest": 4}, "shares_of_the_lowest_empty_state_percent": {"Ta 5d": 72, "Br 4p": 14, "I 5p": 7, "Se 4p": 2, "the rest": 5}}, "ground_state": {"method": "r²SCAN+rVV10", "program": "our DFT code", "energy_above_hull_meV_per_atom": 0, "magnetic_order": "none"}, "notes_on_the_results": {"notes": ["Part of Ta 5d lies far down, among the s bands, which pull its lower mark down to −7.5 eV, so that isn't given as a value.", "The remaining notes are on the crystal's structure and ground state.", "At its size, the gap in r²SCAN+rVV10 is typically 20 to 40% too narrow, by our tests, and can be under half the real one."]}, "run_times": {"this_property": ["Our DFT code, r²SCAN+rVV10 single point with density of states (11 atoms, 5×5×5 k-mesh, 9×9×9 k-mesh for the density of states): 48 s on 16 vCPUs (Intel Xeon)."]}}